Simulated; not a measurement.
{"material": "amorphous In₅₆Hf₁₈Al₁₅Sn₁₁ oxide", "family": "amorphous oxide semiconductors", "design": {"base": "In", "second": "Hf", "second_percent": 18, "third": "Al", "third_percent": 15, "fourth": "Sn", "fourth_percent": 11}, "nominal_atomic_percent": {"Al": 5.67, "Hf": 6.81, "In": 21.17, "O": 62.19, "Sn": 4.16}, "method": "One cell of this glass, which learned potentials quenched from the melt and DFT then relaxed. One cell's values scatter about the glass's. Springs kept the hot anions from pairing. So fast a quench leaves more disorder than a real glass has, and the composition may really crystallise or unmix. VASP then calculated the cells in r²SCAN+rVV10 at one k-point, without spin. A cell counts as relaxed if no force is over 0.15 eV/Å. A learned potential proposes how the ions follow a strain or a field, and directions in which it slides are pinned. That can leave one cell's modulus a fifth too high. The moduli are Voigt's averages, an upper bound. Neighbours are counted within 1.32 times the cation's usual distance to its three nearest anions, and their means are over the cations. The mean bond length averages each kind of bond's median. The formation energy is from the elements' crystals and molecules, whose runs had their own cutoff and k-meshes, with no correction. The electrons' responses are plain r²SCAN's. The spectrum is of independent electrons on a finer mesh, with the empty bands raised by HSE06's shift. Tauc's line is fitted where α is 30,000 to 200,000 per cm, and no gap is given where it ends well below the cells' lowest transitions. The index is at 633 nm, from ε∞ in a finite field, with that spectrum's dispersion.", "check_against_measurements": {"summary": "Against measurements on dense films and bulk glasses of oxides and oxynitrides, this method's mean error, and its root-mean-square error in a change, were: density 1% low and 5% (45 cases); Young's modulus 18% low and 21% (29 cases); index 1% high and 3% (34 cases); dielectric constant κ 3% low and 37% (76 cases); Tauc gap 13% low and 23% (31 cases, and 1 with no value). Over amorphous materials of all sorts, they were 1% high and 2% for 50 bond lengths, and 1% high and 13% for 53 coordination numbers. No formation energy or thermal conductivity was compared.", "properties": {"density": {"bar": "met", "least_change_taken_as_resolved": "12%"}, "Young's modulus": {"bar": "missed, with an error in a change of 21% (23% among films), against a bar of 11% and 64% for predicting no change", "least_change_taken_as_resolved": "26%"}, "refractive index": {"bar": "missed, with an error in a change of 4.1% among films, against a bar of 3.5% and 19% for predicting no change", "least_change_taken_as_resolved": "7%"}, "dielectric constant κ": {"bar": "missed, with an error in a change of 37% (45% among films), against a bar of 15% and 90% for predicting no change", "least_change_taken_as_resolved": "57%"}, "mean bond length": {"bar": "missed, with an error in a change of 2.7% among films, against a bar of 2% and 22% for predicting no change", "least_change_taken_as_resolved": "4%"}, "mean coordination number": {"bar": "missed, with an error in a change of 13% (15% among films), against a bar of 10% and 69% for predicting no change", "least_change_taken_as_resolved": "17%"}}}, "atoms_in_the_cell": {"Al": 5, "Hf": 7, "In": 21, "O": 61, "Sn": 4}, "density_g_per_cm3": 7.13, "youngs_modulus_gpa": 129.318, "mean_coordination": 5.865, "mean_bond_length_angstrom": 2.117, "formation_energy_ev_per_atom": -2.369, "bulk_modulus_gpa": 124.377, "shear_modulus_gpa": 48.736, "failures": [], "structure_from_the_learned_potential": {"cubic_cell_side_angstrom": 10.702, "positions_angstrom": {"Al": [[1.313, 5.916, 1.865], [10.586, 0.359, 10.48], [3.842, 4.721, 9.311], [2.877, 3.334, 2.396], [6.258, 8.111, 2.735]], "Hf": [[8.999, 9.48, 1.975], [5.94, 0.923, 3.558], [3.58, 8.409, 3.4], [0.127, 1.224, 7.033], [0.896, 0.499, 3.187], [9.569, 6.773, 6.909], [4.807, 9.321, 8.437]], "In": [[6.514, 10.578, 0.097], [8.69, 9.513, 8.621], [1.024, 4.611, 7.502], [6.141, 4.797, 3.289], [9.756, 6.481, 10.318], [3.251, 0.396, 0.851], [6.241, 6.722, 0.284], [1.176, 8.84, 8.182], [4.428, 6.492, 6.122], [3.261, 1.522, 8.63], [6.903, 8.435, 5.545], [8.068, 3.857, 5.849], [6.721, 1.106, 7.02], [8.735, 0.741, 4.759], [1.355, 6.708, 5.011], [8.828, 3.319, 9.342], [3.043, 0.345, 5.613], [0.074, 3.709, 4.162], [8.662, 2.329, 1.631], [6.782, 5.37, 8.363], [0.929, 3.314, 10.522]], "O": [[8.468, 8.437, 6.851], [2.226, 3.712, 3.982], [4.274, 3.056, 9.842], [0.212, 10.404, 1.393], [2.479, 10.072, 3.854], [7.882, 8.321, 3.607], [9.689, 2.516, 5.607], [5.499, 8.014, 7.106], [4.613, 0.415, 7.166], [10.296, 2.161, 2.899], [7.701, 5.804, 6.549], [2.854, 9.187, 1.43], [1.87, 4.3, 1.37], [2.359, 1.672, 2.19], [6.74, 10.308, 8.629], [7.275, 1.922, 10.574], [9.547, 7.554, 1.561], [6.999, 2.181, 5.077], [10.621, 10.555, 8.775], [0.066, 2.768, 8.27], [9.76, 4.457, 0.214], [6.795, 10.49, 5.26], [1.761, 1.276, 10.191], [10.634, 5.398, 2.855], [2.667, 5.257, 6.121], [5.211, 1.099, 1.51], [4.4, 0.213, 9.823], [4.71, 7.467, 1.877], [4.286, 1.772, 4.575], [1.4, 6.845, 0.375], [0.915, 7.143, 7.026], [7.039, 8.978, 1.334], [7.036, 6.356, 2.207], [5.507, 7.35, 4.318], [10.09, 7.941, 8.865], [8.931, 0.493, 6.951], [10.648, 4.998, 5.798], [1.037, 1.164, 5.153], [9.975, 10.106, 3.758], [5.26, 8.457, 10.158], [5.173, 4.643, 5.117], [6.657, 4.578, 10.389], [6.86, 3.025, 2.357], [5.246, 9.729, 3.303], [9.946, 1.983, 10.697], [9.747, 5.271, 8.366], [1.909, 10.651, 7.32], [8.222, 4.794, 3.983], [4.513, 3.89, 2.087], [2.23, 6.82, 3.085], [2.633, 2.586, 6.944], [8.854, 10.206, 10.69], [7.844, 0.554, 2.693], [7.411, 3.127, 7.785], [2.107, 4.5, 9.196], [3.092, 7.98, 5.362], [4.237, 5.967, 10.461], [4.777, 5.185, 7.875], [7.717, 6.899, 9.539], [9.987, 7.247, 4.863], [2.985, 8.472, 9.024]], "Sn": [[8.976, 6.531, 3.258], [3.3, 7.675, 0.202], [5.703, 3.014, 0.61], [3.562, 3.527, 5.454]]}}, "structure_relaxed_by_dft": {"cubic_cell_side_angstrom": 10.69, "positions_angstrom": {"Al": [[1.322, 5.915, 1.862], [10.597, 0.372, 10.464], [3.824, 4.713, 9.295], [2.871, 3.337, 2.39], [6.264, 8.108, 2.733]], "Hf": [[8.996, 9.472, 1.965], [5.936, 0.94, 3.554], [3.597, 8.399, 3.381], [0.125, 1.228, 7.036], [0.898, 0.512, 3.18], [9.555, 6.755, 6.912], [4.802, 9.313, 8.421]], "In": [[6.502, 10.563, 0.102], [8.675, 9.507, 8.614], [1.027, 4.593, 7.486], [6.139, 4.8, 3.289], [9.743, 6.479, 10.313], [3.249, 0.385, 0.857], [6.252, 6.734, 0.289], [1.175, 8.828, 8.168], [4.418, 6.483, 6.107], [3.24, 1.515, 8.618], [6.897, 8.428, 5.541], [8.078, 3.85, 5.849], [6.702, 1.115, 7.015], [8.729, 0.713, 4.768], [1.356, 6.718, 5.002], [8.793, 3.331, 9.352], [3.049, 0.27, 5.594], [0.066, 3.714, 4.168], [8.652, 2.332, 1.639], [6.76, 5.379, 8.341], [0.922, 3.309, 10.509]], "O": [[8.461, 8.425, 6.847], [2.214, 3.691, 3.979], [4.255, 3.055, 9.836], [0.224, 10.388, 1.387], [2.488, 10.058, 3.801], [7.883, 8.324, 3.607], [9.698, 2.497, 5.614], [5.504, 7.984, 7.108], [4.602, 0.41, 7.152], [10.291, 2.161, 2.901], [7.684, 5.807, 6.52], [2.865, 9.155, 1.421], [1.87, 4.302, 1.361], [2.353, 1.678, 2.179], [6.723, 10.296, 8.615], [7.259, 1.918, 10.557], [9.551, 7.544, 1.56], [6.996, 2.185, 5.064], [10.605, 10.552, 8.758], [0.062, 2.764, 8.28], [9.742, 4.46, 0.242], [6.763, 10.484, 5.255], [1.744, 1.264, 10.186], [10.647, 5.41, 2.874], [2.65, 5.259, 6.082], [5.202, 1.1, 1.514], [4.384, 0.212, 9.805], [4.728, 7.442, 1.87], [4.278, 1.753, 4.58], [1.397, 6.848, 0.374], [0.919, 7.123, 7.026], [7.044, 8.949, 1.318], [7.052, 6.348, 2.212], [5.495, 7.333, 4.31], [10.082, 7.929, 8.855], [8.909, 0.488, 6.957], [10.584, 4.993, 5.819], [1.059, 1.137, 5.155], [9.975, 10.094, 3.751], [5.262, 8.46, 10.142], [5.16, 4.63, 5.109], [6.661, 4.576, 10.376], [6.841, 3.009, 2.369], [5.257, 9.712, 3.281], [9.927, 1.983, 0.006], [9.711, 5.253, 8.371], [1.914, 10.65, 7.327], [8.232, 4.774, 3.97], [4.505, 3.893, 2.09], [2.258, 6.803, 3.081], [2.608, 2.637, 6.971], [8.852, 10.195, 10.678], [7.839, 0.547, 2.681], [7.383, 3.139, 7.781], [2.087, 4.519, 9.198], [3.096, 8.02, 5.369], [4.246, 5.957, 10.436], [4.755, 5.169, 7.853], [7.709, 6.903, 9.513], [9.983, 7.261, 4.862], [2.986, 8.454, 9.006]], "Sn": [[8.976, 6.528, 3.263], [3.302, 7.652, 0.188], [5.693, 3.015, 0.606], [3.55, 3.51, 5.448]]}}, "run_times": ["melt and quench on the learned potential PET-MAD-S 1.6 (with VASP's single points, to correct its pressure), 6 runs (98 to 103 atoms): 2,595 to 11,255 s each on 16 vCPUs (AMD EPYC, Intel Xeon).", "r²SCAN+rVV10 relaxation in VASP, 6 runs (98 to 103 atoms): 611 to 6,305 s each on 16 vCPUs (AMD EPYC, Intel Xeon).", "r²SCAN response to a field in VASP, 4 runs (98 to 103 atoms): 1,454 to 2,231 s each on 16 vCPUs (AMD EPYC).", "r²SCAN+rVV10 force constants in VASP, 4 runs (98 to 103 atoms): 737 to 1,253 s each on 16 vCPUs (AMD EPYC).", "r²SCAN+rVV10 elastic constants in VASP, 6 runs (98 to 103 atoms): 1,120 to 1,884 s each on 16 vCPUs (AMD EPYC, Intel Xeon).", "HSE06 levels in VASP, 4 runs (98 to 103 atoms): 311 to 402 s each on 16 vCPUs (AMD EPYC).", "r²SCAN optical spectrum in VASP, 4 runs (98 to 103 atoms): 1,322 to 2,873 s each on 16 vCPUs (AMD EPYC, Intel Xeon)."]}